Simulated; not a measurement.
{"formula": "CaSc2TiO6", "space_group": "R3", "property": "surface energy and band edges", "of": {"face": "(0 0 0 1)", "terminations": ["Sc, with 3 O at 0.97 Å beneath it as cut", "Ca, with 3 O at 0.72 Å beneath it as cut"]}, "method": {"name": "r²SCAN on a slab", "program": "dft"}, "notes": ["The cut breaks 12.1 Ca–O (2.49 Å) and 12.1 Sc–O (2.14 Å) bonds per nm², for the two new faces together.", "The slab's two sides differ, so its energy and stress are their means, and any pair of numbers is in the order of the terminations.", "The slab is bare and stoichiometric. A learned potential (PET-OMat) chose its cut.", "The remaining notes are on the crystal's structure and ground state.", "In a wide-gap oxide of Ti, V, Nb, Ta, Mo or W, the gap in r²SCAN is typically 0 to 15% below the measured edge of absorption, by our tests."], "caution": "Some of these results are doubtful; see the notes after them.", "values": {"mean_surface_energy_J_per_m2": null, "ionisation_energy_eV": null, "electron_affinity_eV": null}, "structure": {"cell": {"a": 5.356, "c": 14.302}, "sites": [["Ca", "3a", 0, 0, 0], ["Sc", "3a", 0, 0, 0.2195], ["Sc", "3a", 0, 0, 0.7236], ["Ti", "3a", 0, 0, 0.5177], ["O", "9b", 0.0182, 0.3345, 0.1246], ["O", "9b", 0.0786, 0.7088, 0.2828]], "relaxed_in": "r²SCAN", "starting_structure": "a calculated one from the Alexandria database", "slab": {"atoms": 50, "thickness_A": 23.8, "surface_cell": {"a": 5.36, "b": 5.36, "gamma": 120.0}}}, "ground_state": {"method": "r²SCAN", "program": "dft", "energy_above_hull_meV_per_atom": 74, "magnetic_order": "none"}, "notes_on_the_results": {"notes": ["As cut, the slab has an electric field inside, from a polar cut or from charge that passes between its sides, and it wasn't relaxed. Another termination of this face needn't have one. Such a field tilts a slab's levels, and makes its energy depend on its thickness. So its figures are unreliable, and none is given as a value."], "on_the_method": {"known_error": "None applies, since it gives no value."}}, "run_times": {"this_property": ["The learned potential PET-OMat, first guess at the structure, which DFT may not use (10 atoms): 16 s on 4 vCPUs (AMD EPYC).", "The learned potential PET-OMat, screening and relaxations of candidate slabs, 6 runs (at most 128 atoms): from 1.9 min (1 face) to 7.3 min (14 faces) on 16 vCPUs (AMD EPYC), summing to 20 min.", "r²SCAN single point, 19 runs: from 17 s (60 atoms, 12 k-points, cell with vacuum) to 4.9 min (80 atoms, 66 k-points, cell with vacuum) on 16 vCPUs, summing to 31 min.", "r²SCAN single point, 6 runs (10 atoms): from 13 s (108 k-points) to 29 s (112 k-points) on 4 vCPUs (Intel Xeon), summing to 1.9 min.", "r²SCAN relaxation in a fixed cell, 2 runs (9 k-points, cell with vacuum): 38 s (40 atoms, 6 steps) and 52 s (60 atoms, 7 steps) on 16 vCPUs (Intel Xeon).", "r²SCAN single point with band energies (60 atoms, 12 k-points, bands at 29 k-points, cell with vacuum): 2.3 min on 16 vCPUs (Intel Xeon).", "r²SCAN single point with band energies, 2 runs (10 atoms, bands at 1 k-point): 8 s (4×4×4 k-mesh) and 12 s (50 k-points) on 4 vCPUs (Intel Xeon).", "HSE06 single point with band energies (10 atoms, 50 k-points, bands at 3 k-points): 22 s on 16 vCPUs (Intel Xeon).", "HSE06 single point (40 atoms, 6 k-points, cell with vacuum): 71 s on 16 vCPUs (Intel Xeon).", "Together these used 15 vCPU-hours.", "These runs were for 7 cuts of its faces together."]}}